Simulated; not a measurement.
{"formula": "LaInBi2", "space_group": "P4/mmm", "property": "relaxed structure and formation energy", "method": {"name": "r²SCAN+rVV10", "program": "dft"}, "notes": ["A learned potential took the relaxation's first steps, and DFT finished it. No distortion of lower symmetry was looked for, except any that an order of spins or orbitals brings, so the crystal may be unstable against one.", "The values with spin–orbit coupling rest on a further run, with no atom moved. All the others leave it out.", "The hull is built from a list of measured and predicted phases of these elements, in the same method. Most of those were relaxed by a learned potential and then loosely by DFT, which in a few left the potential's cell as it was.", "Without spin–orbit coupling, which lowers free atoms of Tl, Pb, Bi and Po, the cohesive energy is too high.", "The states at the Fermi level are averaged over about 0.1 eV.", "The formation energy is relative to double hcp La, fcc In and rhombohedral Bi."], "values": {"formation_energy_eV_per_atom": -0.642, "energy_above_hull_meV_per_atom": 30, "cohesive_energy_eV_per_atom": 3.63, "band_gap_eV": 0.0, "states_at_fermi_level_per_eV_per_atom": 0.53, "unenhanced_sommerfeld_coefficient_mJ_per_K2_per_mol_of_atoms": 1.25, "density_g_per_cm3": 9.43, "volume_Å3_per_atom": 29.57, "magnetic_order": "none", "formation_energy_with_spin_orbit_eV_per_atom": -0.65, "band_gap_with_spin_orbit_eV": 0.0, "states_at_fermi_level_with_spin_orbit_per_eV_per_atom": 0.49, "dimensions_of_bonding": 3, "is_polar": false, "nearest_neighbours_Å": {"In–Bi": 3.42, "La–Bi": 3.42}, "neighbours": {"La": "8 Bi at 3.42 Å and 4 In at 3.58 Å [cuboctahedron]", "In": "8 Bi at 3.42 Å and 4 La at 3.58 Å", "Bi": "4 La at 3.42 Å, 4 In at 3.42 Å and 4 Bi at 3.58 Å [cuboctahedron]"}, "lowest_mixture_of_other_formulas": [{"formula": "InBi", "space_group": "F-43m", "share_of_atoms": 0.5, "formation_energy_eV_per_atom": -0.04, "structure_is_from": "the Materials Project"}, {"formula": "LaBi", "space_group": "Fm-3m", "share_of_atoms": 0.5, "formation_energy_eV_per_atom": -1.305, "structure_is_from": "the Materials Project"}], "energy_above_that_mixture_meV_per_atom": 30}, "structure": {"cell": {"a": 5.07, "c": 4.601}, "sites": [["La", "1a", 0, 0, 0], ["In", "1c", 0.5, 0.5, 0], ["Bi", "2e", 0, 0.5, 0.5]], "relaxed_in": "r²SCAN+rVV10", "before_relaxation": {"source": "a calculated one from the Alexandria database", "space_group": "P4/mmm", "cell": {"a": 5.119, "c": 4.634}, "sites": [["La", "1a", 0, 0, 0], ["In", "1c", 0.5, 0.5, 0], ["Bi", "2e", 0, 0.5, 0.5]]}}, "notes_on_the_results": {"notes": ["Another structure of this formula, one built by analogy with a form of LaGaBi₂, in space group P6/mmm, lies 22 meV per atom below the crystal. That structure has a formation energy of −0.664 eV per atom and 31.8 Å³ per atom, and is listed with 24 atoms in its primitive cell. On its own mesh of k-points, that structure's gap is zero in r²SCAN+rVV10.", "The InBi in the mixture lies 13 meV per atom below a measured form, which is in space group P4/nmm (COD 9008957).", "The relaxed crystal is itself among the listed phases, one from Alexandria.", "No lower state came from starting with parallel or opposed spins."], "on_the_method": {"known_error": "On compounds with a large volume per atom in our tests, it missed measured formation enthalpies by 0.06 eV per atom and volumes by 1.7% on average. Its competing phases and elements may have used any of our builds. Put on one zero, their energies agreed within 0.13 meV per atom in nine of ten, but about one magnetic run in fifty ended in another state."}}, "run_times": {"relaxation_and_ground_state": ["The learned potential PET-MAD, first guess at the structure, which DFT may not use (4 atoms): 13 s on 4 vCPUs (AMD EPYC).", "r²SCAN+rVV10 single point, 9 runs: from 6 s (4 atoms, 256 k-points, light settings) to 15 s (8 atoms, 128 k-points, spin-polarised, light settings) on 4 vCPUs (AMD EPYC), summing to 79 s.", "r²SCAN+rVV10 relaxation (4 atoms, 320 k-points, 5 steps): 16 s on 4 vCPUs (AMD EPYC).", "r²SCAN+rVV10 relaxation (4 atoms, 1,764 k-points, 5 steps): 10 s on 16 vCPUs (AMD EPYC).", "r²SCAN+rVV10 single point with band energies (4 atoms, 360 k-points, bands at 183 k-points): 10 s on 4 vCPUs (AMD EPYC).", "r²SCAN+rVV10 single point with density of states (4 atoms, 1,372 k-points): 16 s on 4 vCPUs (AMD EPYC).", "r²SCAN+rVV10+SOC single point with density of states (4 atoms, 1,372 k-points): 16 s on 16 vCPUs (AMD EPYC).", "Together these used 16 vCPU-minutes."]}}